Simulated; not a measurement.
{"formula": "Mg2WMoN4", "space_group": "P-6m2", "property": "band gap under pressure", "method": {"name": "r²SCAN, from cells of slightly less and more volume with the shape and atoms relaxed, at 0 K", "program": "dft", "known_error": "In our tests of r²SCAN on nine mostly stiff crystals without moments, the gap's dE/d ln V was on average 1.0 eV from the measured one and its dE/dP 7 meV per GPa, though a soft crystal's error per GPa can be many times that."}, "notes": ["The slopes leave out spin–orbit coupling, which can change them."], "caution": "Some of these results are doubtful; see the notes after them.", "values": {"gap_slope_with_pressure_meV_per_GPa": 9.4, "gap_slope_with_log_volume_eV": -2.53, "least_direct_gap_slope_with_log_volume_eV": -0.76, "hydrostatic_bulk_modulus_GPa": 270}, "structure": {"cell": {"a": 2.909, "c": 10.546}, "sites": [["Mg", "2g", 0, 0, 0.2505], ["W", "1c", "1/3", "2/3", 0], ["Mo", "1f", "2/3", "1/3", 0.5], ["N", "2h", "1/3", "2/3", 0.3777], ["N", "2i", "2/3", "1/3", 0.1231]], "relaxed_in": "r²SCAN", "starting_structure": "a calculated one from the Open Quantum Materials Database"}, "ground_state": {"method": "r²SCAN", "program": "dft", "energy_above_hull_meV_per_atom": 0, "band_gap_eV": 0.68, "band_gap_with_spin_orbit_eV": 0.68, "magnetic_order": "none"}, "notes_on_the_results": {"notes": ["With 2% less and more volume (steps of 0.02 in ln V), and the shape and atoms relaxed, the pressure changes by +5.64 and −5.18 GPa, which is a bulk modulus of 270 GPa. Each 1% of volume changes a by 0.31% and c by 0.38%.", "The r²SCAN gap changes by +51 meV when squeezed and by −50 meV when stretched, so dE/d ln V is −2.53 eV and dE/dP is 9.4 meV per GPa.", "The least direct gap changes by +15 meV when squeezed and by −16 meV when stretched, so its dE/d ln V is −0.76 eV and its dE/dP is 2.8 meV per GPa.", "A slope of under 1 eV in the volume is within the method's error, so even its sign is unsure.", "The remaining notes are on the crystal's structure and ground state.", "At its size, the gap in r²SCAN is typically 20 to 40% too narrow, by our tests, and can be under half the real one."]}, "run_times": {"this_property": ["r²SCAN relaxation in a fixed cell, 5 runs (8 atoms, 676 k-points): from 8 s (1 step) to 25 s (4 steps) on 4 vCPUs, summing to 78 s.", "r²SCAN single point with band energies, 3 runs (8 atoms, 363 k-points, bands at 48 k-points): 9 to 10 s each on 4 vCPUs (AMD EPYC), summing to 29 s.", "Together these used 7.1 vCPU-minutes."]}}